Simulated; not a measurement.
{"formula": "Y3MgRhPt2Zn2", "space_group": "Amm2", "property": "electric field gradients and quadrupole couplings", "method": {"name": "r²SCAN", "program": "dft", "known_error": "These runs use's own PAW data, which differ from the ground state's."}, "notes": ["The gradients are for atoms at rest. Vzz is the tensor's principal value of largest size. A coupling is the size of eQVzz/h, for the isotope's tabulated quadrupole moment Q (Stone, IAEA, INDC(NDS)-0833, 2021). A site's number counts its element's sites in the structure's order.", "Spin–orbit coupling is left out, which can move the gradients at and beside Pt. In our tests it moved some heavy elements' by next to nothing, and Bi's in Bi₂Se₃ by over half.", "At Y1, Y2, Mg, Rh and Zn, a coarser mesh of k-points may change the gradient by up to a quarter, or by 0.04 × 10²¹ V/m² where it is small.", "We haven't compared a gradient at Pt with measurement, so the known error doesn't cover it."], "caution": "Some of these results are doubtful; see the notes after them.", "structure": {"cell": {"a": 3.882, "b": 12.635, "c": 7.282}, "sites": [["Y", "2a", 0, 0, 0], ["Y", "4d", 0, 0.2119, 0.4142], ["Mg", "2b", 0.5, 0, 0.3777], ["Rh", "2a", 0, 0, 0.6278], ["Pt", "4e", 0.5, 0.1625, 0.1198], ["Zn", "4e", 0.5, 0.125, 0.7285]], "relaxed_in": "r²SCAN", "starting_structure": "a calculated one from the Open Quantum Materials Database"}, "values": {"sites": {"Y1": {"Vzz_1e21_V_per_m2": 2.2, "asymmetry": 0.31}, "Y2": {"Vzz_1e21_V_per_m2": 2.43, "asymmetry": 0.22}, "Mg": {"Vzz_1e21_V_per_m2": -0.98, "asymmetry": 0.36, "isotope": "25Mg", "quadrupole_coupling_size_MHz": 4.71, "highest_NQR_line_MHz": 1.38}, "Rh": {"Vzz_1e21_V_per_m2": -9.14, "asymmetry": 0.81}, "Pt": {"Vzz_1e21_V_per_m2": 21.2, "asymmetry": 0.54, "Vzz_axis": "along a"}, "Zn": {"Vzz_1e21_V_per_m2": 2.82, "asymmetry": 0.02, "isotope": "67Zn", "quadrupole_coupling_size_MHz": 8.32, "highest_NQR_line_MHz": 2.49}}}, "ground_state": {"method": "r²SCAN", "program": "dft", "energy_above_hull_meV_per_atom": 8, "magnetic_order": "none"}, "notes_on_the_results": {"notes": ["By Löwdin's projections in the DFT code, Pt's d orbitals hold 9.14 electrons, and dxy + dx²−y² − (dxz + dyz)/2 − dz² is +0.03, with z along the axis of Vzz. These counts move charge from anions to cations, so they compare only between sites with like neighbours, and to about 0.03 electron. A positive imbalance makes Vzz more positive, but uneven p orbitals, which aren't counted, often outweigh it.", "The gradient at Pt is what is left of large parts that cancel.", "Where the asymmetry is near 1, Vzz's sign and axis say little."]}, "run_times": {"this_property": ["r²SCAN single point with electric field gradients (9 atoms, 2,541 k-points): 4.0 min on 4 vCPUs (Intel Xeon).", "r²SCAN single point with electric field gradients on a coarser k-mesh as a check (9 atoms, 1,040 k-points): 2.2 min on 4 vCPUs (Intel Xeon).", "r²SCAN single point (9 atoms, 540 k-points): 50 s on 4 vCPUs (AMD EPYC).", "Together these used 28 vCPU-minutes."]}}